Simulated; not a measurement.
{"formula": "ScMg2Zr4", "space_group": "Cmmm", "property": "optical response and colour of a metal", "method": {"name": "r²SCAN", "program": "dft", "known_error": "In our tests on 21 metals, its reflectance near 633 nm missed the measured one by 4 percentage points in the median, but by 19 to 28 in copper, TiN and AuAl₂, and in an earlier test by 38 in VN."}, "notes": ["The spectrum is that of independent particles, without local fields or spin–orbit coupling. The free electrons' damping isn't calculated, but taken as 0.1 eV. The transitions between bands are smeared by 0.1 eV, and their lifetimes, which would smooth peaks and dips, are left out.", "A reflectance is a flat surface's at normal incidence, and the colour is that of its mirror reflection in daylight. They and ε are means over polarisations. The film is free-standing and has that mean ε, and the sunlight is AM1.5G. The sphere is far smaller than the wavelength, and a value for a range is a mean over photon energy.", "These are the figures of the magnetic order that is given, and can change much with that order. The plasma energy and colour can be far off if the moments are false.", "The lowest plasmon is taken as the first energy at which ε₁ rises through zero with an ε₂ under 2, or under 5 if that zero is sharp. The strongest peak of energy loss can lie far higher. Over 8 eV ε₁ often grazes zero, so the plasmon can be many eV wide, and another zero could have counted. Its energy hasn't been tested against measurement."], "caution": "The crystal's structure or ground state is in some doubt; see the notes after the results.", "structure": {"cell": {"a": 3.12, "b": 34.45, "c": 3.102}, "sites": [["Sc", "2a", 0, 0, 0], ["Mg", "4j", 0, 0.2901, 0.5], ["Zr", "4i", 0, 0.1379, 0], ["Zr", "4j", 0, 0.4277, 0.5]], "relaxed_in": "r²SCAN", "starting_structure": "a calculated one from the Alexandria database"}, "values": {"unscreened_plasma_energy_of_free_electrons_eV": 3.12, "least_unscreened_plasma_energy_over_polarisations_eV": 2.33, "polarisation_of_plasmon_and_onset": "along a", "lowest_plasmon_eV": 14.02, "interband_onset_eV": null, "reflectance_percent": {"450 nm": 59, "550 nm": 58, "633 nm": 60, "650 nm": 61}, "permittivity_at_633_nm": {"ε1": -5.6, "ε2": 19}, "interband_ε2": {"0.5 eV": 93, "0.75 eV": 66, "1 eV": 50, "1.25 eV": 37, "1.5 eV": 29, "2 eV": 19, "3 eV": 13, "5 eV": 5.6}, "plasmonic_quality_−ε1/ε2_at_633_nm": 0.29, "colour_CIELAB": {"L*": 81, "a*": 0, "b*": 0, "C*": 0}, "sunlight_absorbed_by_an_opaque_piece_percent": 35, "daylight_through_a_10_nm_film_percent": 22, "width_of_hyperbolic_range_eV": 0.0, "absorption_of_a_small_sphere_in_water_um2_per_um3": {"400 to 700 nm": 16, "700 to 1350 nm": 4.2}, "mean_interband_ε2_from_800_to_2500_nm": 52}, "ground_state": {"method": "r²SCAN", "program": "dft", "energy_above_hull_meV_per_atom": 105, "magnetic_order": "ferromagnetic", "kind_of_order_is_decided_in_this_method": false}, "notes_on_the_results": {"notes": ["The free electrons' plasma energy is 3.12 eV (3.5 along a, 2.3 along b and 3.4 along c). The plasmon is given for light polarised along a, where the crystal conducts best. With the transitions between bands, the lowest plasmon lies at 14.02 eV, where that polarisation's ε₁ rises through zero and ε₂, with the free electrons' part, is 0.53.", "For light polarised along a, the ε₂ of the transitions between bands is already over 1 at 0.3 eV, the lowest energy that is looked at, so no onset is given. A clear window, in which it stays under 1 just above the plasmon, is looked for only where the plasmon lies under 5 eV.", "At 633 nm, depending on the polarisation, it reflects 57% along a, 63% along b and 60% along c, a contrast of 6 points.", "The absorption of a small sphere of it in water has no strong, clear peak between 0.5 and 5 eV, but rises to 88 μm² per μm³ by 5 eV. The sphere's plasmon needs ε₁ near −3.5 and a small ε₂.", "From 0.3 eV, the lowest energy that is looked at, to 0.58 eV, ε₁ is negative for one polarisation and positive for another, and that is the widest of several such stretches. But to count as hyperbolic it has to be larger in size than ε₂ in both, and no such range is 0.05 eV wide. Within that stretch it comes nearest at 0.34 eV, where ε is −72 + 137i along a, 23 + 151i along b and −46 + 150i along c.", "The remaining notes are on the crystal's structure and ground state.", "The magnetic order is undecided, since the lowest states are too close to rank with confidence. DFT often gives a metal weak moments that the real one lacks, so this one's may not be real."]}, "run_times": {"this_property": ["r²SCAN single point with independent-particle optics (7 atoms, 484 k-points, 113 bands, k·p interpolation between the k-points, spin-polarised): 62 s on 16 vCPUs (AMD EPYC)."]}}